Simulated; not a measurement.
{"formula": "MoO3", "space_group": "Pna2_1", "property": "point defect", "of": {"defect": "F on O's site", "site": ["O", "4a", 0.2488, 0.271, 0.0362]}, "method": {"name": "DD-RSH-CAM supercell at one k-point, with the atoms held where r²SCAN left them after a search in PBEsol, and corrected for its size", "program": "VASP 6.6.1, with our DFT code for the band gap and the permittivities, and pydefect 0.10.1 for the correction", "known_error": "Seventeen donors' levels were 0.19 eV from measured ones on average, but the six deeper than 0.1 eV were 0.4 off and the worst 1.7."}, "notes": ["VASP then ran DD-RSH-CAM on three of the defect's structures and on the perfect cell, with the atoms held. Those are the states that were stable in r²SCAN or might become so, and the hybrid hasn't tested any other charge. The valence-band top is the perfect cell's highest level, moved by r²SCAN's step from its k-point to the true top, and the gap of 3.9 eV is DD-RSH-CAM's by our DFT code. DD-RSH-CAM's share of exact exchange falls from 100% at short range to 19% at long range, which is the inverse of the crystal's electronic permittivity, and is half way between at 0.4 Å. Where a band edge is made of d levels whose shell isn't full, DD-RSH-CAM's gap can be far too wide: by 1 to 3 eV in the monoxides from MnO to NiO (Liu et al., 2020, J. Phys.: Condens. Matter 32, 015502). In our tests it is 0.7 eV too wide in TiO₂, whose shell is empty, and in LiCoO₂, whose cobalt has no moment, it is 6.5 eV where HSE06 gives 4.2.", "Only the nearest neighbours are listed, so longer bonds may be left out.", "The remaining notes are on the crystal's structure and ground state.", "The gap in r²SCAN is typically 20 to 30% too narrow, by our tests."], "caution": "Some of these results are doubtful; see the notes after them.", "values": {"host_band_gap_eV": 3.9, "stable_charges": [1, 0], "further_charges_may_be_stable": true, "transition_levels": [{"charges": "+1/0", "above_valence_band_eV": 3.23, "below_conduction_band_eV": 0.67}]}, "structure": {"cell": {"a": 5.587, "b": 5.423, "c": 7.163}, "sites": [["Mo", "4a", 0.0834, 0.006, 0], ["O", "4a", 0.0083, 0.9309, 0.2479], ["O", "4a", 0.1987, 0.2867, 0.4594], ["O", "4a", 0.2488, 0.271, 0.0362]], "relaxed_in": "r²SCAN", "starting_structure": "a calculated one from the Materials Project"}, "ground_state": {"method": "r²SCAN", "program": "our DFT code", "energy_above_hull_meV_per_atom": 0, "magnetic_order": "none"}, "notes_on_the_results": {"notes": ["Charges from +1 to −1 were calculated, in a supercell of 64 atoms whose images lie 10.6 Å apart. There, at one mean-value k-point, away from Γ, VASP relaxed eleven defect structures with PBEsol, and then, with r²SCAN, the best at each charge that the defect held. A relaxation stops, often at its first step in the second functional, once it is predicted to gain under 4 meV more in the first or 8 meV in the second, and that gain is counted. One that runs out of steps may have up to 50 meV left. The size correction (after Kumagai and Oba) uses a static permittivity of 10 to 125 by axis. Of three sites it is on the one that is lowest at a charge of +1, by 0.00 and 0.11 eV in PBEsol. Its other charges were started only there, and on another site its levels may differ.", "As the Fermi level rises through the gap, the defect's charge goes from +1 to 0. (+1/0) lies 3.23 eV above the valence-band top and 0.67 eV below the conduction-band bottom. No negative state was found to be stable in the gap (but no starting structure put a second electron into the first one's distortion).", "Counting from the valence-band top, the study from r²SCAN's energies, in HSE06's gap of 3.1 eV, has (+1/0) at 2.52 eV. That puts (+1/0) 0.56 eV below HSE06's conduction-band bottom. That study's energy at a charge of 0 isn't plain r²SCAN's, whose self-interaction tends to spread a carrier. The trapped electron's energy is taken from its orbital, as calculated in the same structure without that carrier. Not all of that study's levels are settled.", "At a charge of +1, it has 2 Mo at 1.98 to 2.32 Å, where O had 2 Mo at 1.73 to 2.24 Å. At a charge of 0, with one unpaired electron and 62% of the atoms' spin on two Mo, it has 2 Mo at 1.99 to 2.31 Å, where O had 2 Mo at 1.73 to 2.24 Å.", "At a charge of +1, DD-RSH-CAM leaves a force of 1.3 eV/Å, net of any in the perfect cell, on an atom, so that state might gain up to some tenths of an eV by relaxing. With self-interaction taken out, the study in r²SCAN traps an electron 0.56 eV from the conduction-band bottom, at a charge of 0. Methods can differ by half an eV or more on such a carrier, even on one structure.", "At a charge of −1 the extra electrons spread widely from each of the search's usual starting structures that settled in PBEsol, whose conduction band lies too low. So three distorted starting structures were relaxed again at a k-point where that band lies 0.55 eV higher. None gave a settled structure with those electrons localised in the gap. A DX centre isn't ruled out.", "The remaining notes are on the crystal's structure and ground state.", "The crystal's relaxation began in space group Pc with 16 atoms in the primitive cell, and ended within 0.03 Å of the higher symmetry of space group Pna2_1."]}, "run_times": {"this_property": ["Our DFT code, r²SCAN DFPT permittivity and Born charges with their ground state (16 atoms, 72 k-points, further k-points of its own for the field's response): 19 s on 16 vCPUs (AMD EPYC).", "Our DFT code, RPA@r²SCAN dielectric matrix at one q-point with its ground state (16 atoms, 2 k-points, 905 empty bands, 150 eV screening cutoff): 15 s on 16 vCPUs (AMD EPYC).", "Our DFT code, DD-RSH-CAM single point (16 atoms, 54 k-points): 59 s on 16 vCPUs (AMD EPYC).", "Our DFT code, DD-RSH-CAM's screened stand-in single point with band energies (16 atoms, 54 k-points, bands at 3 k-points): 92 s on 16 vCPUs (AMD EPYC).", "Our DFT code, r²SCAN single point (16 atoms, 48 k-points): 7 s on 4 vCPUs (AMD EPYC).", "Our DFT code, HSE06 single point with band energies (16 atoms, 54 k-points, bands at 3 k-points): 83 s on 16 vCPUs (AMD EPYC).", "Our DFT code, r²SCAN single point with band energies (16 atoms, 96 k-points, bands at 4 k-points): 16 s on 4 vCPUs (AMD EPYC).", "Our DFT code, r²SCAN DFPT Γ-point phonons, permittivity and Born charges with their ground state (16 atoms, 72 k-points, further k-points of its own for the field's response): 53 s on 16 vCPUs (AMD EPYC).", "Our DFT code, r²SCAN DFPT Γ-point phonons with their ground state (16 atoms, 280 k-points): 2.0 min on 16 vCPUs (AMD EPYC).", "pydefect, finite-size charge corrections, 15 runs: 2 to 3 s each on 4 vCPUs (AMD EPYC), summing to 44 s.", "Its runs, timed or not, include those on the perfect crystal, and the semilocal search for the defect's structures."]}}